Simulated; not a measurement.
{"formula": "V6P2N", "space_group": "C2/m", "property": "optical response and colour of a metal", "method": {"name": "r²SCAN", "program": "dft", "known_error": "In our tests on 21 metals, its reflectance near 633 nm missed the measured one by 4 percentage points in the median, but by 19 to 28 in copper, TiN and AuAl₂, and in an earlier test by 38 in VN."}, "notes": ["The spectrum is that of independent particles, without local fields or spin–orbit coupling. The free electrons' damping isn't calculated, but taken as 0.1 eV. The transitions between bands are smeared by 0.1 eV, and their lifetimes, which would smooth peaks and dips, are left out.", "A reflectance is a flat surface's at normal incidence, and the colour is that of its mirror reflection in daylight. They and ε are means over polarisations. The film is free-standing and has that mean ε, and the sunlight is AM1.5G. The sphere is far smaller than the wavelength, and a value for a range is a mean over photon energy.", "The lowest plasmon is taken as the first energy at which ε₁ rises through zero with an ε₂ under 2, or under 5 if that zero is sharp. The strongest peak of energy loss can lie far higher. Over 8 eV ε₁ often grazes zero, so the plasmon can be many eV wide, and another zero could have counted. Its energy hasn't been tested against measurement."], "structure": {"cell": {"a": 9.57, "b": 3.109, "c": 7.134, "beta": 90.58}, "sites": [["V", "4i", 0.0417, 0, 0.7215], ["V", "4i", 0.3539, 0, 0.5623], ["V", "4i", 0.3731, 0, 0.9515], ["P", "4i", 0.2599, 0, 0.2464], ["N", "2a", 0, 0, 0]], "relaxed_in": "r²SCAN", "starting_structure": "a calculated one from the Alexandria database"}, "values": {"unscreened_plasma_energy_of_free_electrons_eV": 3.38, "least_unscreened_plasma_energy_over_polarisations_eV": 3.02, "polarisation_of_plasmon_and_onset": "in the direction in which the crystal conducts best", "lowest_plasmon_eV": 21.16, "interband_onset_eV": null, "reflectance_percent": {"450 nm": 55, "550 nm": 56, "633 nm": 59, "650 nm": 59}, "permittivity_at_633_nm": {"ε1": -1.0, "ε2": 26}, "interband_ε2": {"0.5 eV": 85, "0.75 eV": 58, "1 eV": 42, "1.25 eV": 35, "1.5 eV": 32, "2 eV": 25, "3 eV": 17, "5 eV": 9.6}, "plasmonic_quality_−ε1/ε2_at_633_nm": 0.04, "colour_CIELAB": {"L*": 80, "a*": 1, "b*": 2, "C*": 2}, "sunlight_absorbed_by_an_opaque_piece_percent": 39, "daylight_through_a_10_nm_film_percent": 19, "width_of_hyperbolic_range_eV": 0.0, "absorption_of_a_small_sphere_in_water_um2_per_um3": {"400 to 700 nm": 12, "700 to 1350 nm": 4.2}, "mean_interband_ε2_from_800_to_2500_nm": 47}, "ground_state": {"method": "r²SCAN", "program": "dft", "energy_above_hull_meV_per_atom": 33, "magnetic_order": "none"}, "notes_on_the_results": {"notes": ["The free electrons' plasma energy is 3.38 eV (3.6 at 44° from a, 3.5 along b and 3.0 at 45° from c). The plasmon is given for light polarised in the direction in which the crystal conducts best. That polarisation's ε₁ first rises through zero at 1.18 eV, but with an ε₂ of 32 that is too damped to count as a plasmon. The lowest zero that is sharp, or has little loss, is the plasmon at 21.16 eV.", "For light polarised in the direction in which the crystal conducts best, the ε₂ of the transitions between bands is already over 1 at 0.3 eV, the lowest energy that is looked at, so no onset is given. A clear window, in which it stays under 1 just above the plasmon, is looked for only where the plasmon lies under 5 eV.", "At 633 nm, by axis, ε is −2.8 + 28i along b, −1.6 + 26i at 17° from c and 1.4 + 25i at 17° from a. Depending on the polarisation, the reflectance runs from 56 to 61%, a contrast of 4 points by the unrounded values.", "The absorption of a small sphere of it in water has no strong, clear peak between 0.5 and 5 eV, but rises to 52 μm² per μm³ by 5 eV. The sphere's plasmon needs ε₁ near −3.5 and a small ε₂.", "From 0.95 eV to 2.70 eV, ε₁ is negative for one polarisation and positive for another, and that is the widest of several such stretches. But to count as hyperbolic it has to be larger in size than ε₂ in both, and no such range is 0.05 eV wide. Within that stretch it comes nearest at 1.63 eV, where ε is −5.2 + 31i at 43° from a and 5.0 + 30i at 43° from c."]}, "run_times": {"this_property": ["r²SCAN single point with independent-particle optics (9 atoms, 576 k-points, 288-point k-mesh for the optics, 113 bands, k·p interpolation between the k-points): 1.8 min on 4 vCPUs (AMD EPYC)."]}}